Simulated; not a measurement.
{"formula": "La2Ga3Si2", "space_group": "C2/m", "property": "plasma frequency and Fermi velocity", "method": {"name": "r²SCAN", "program": "The DFT code and BoltzTraP2 26.3.1", "known_error": "In our tests on 28 metals, its plasma frequencies missed the measured ones by 13% in the median and were mostly too high, most of all in the magnets Fe and FeSn, at 1.7 and 2.6 times the measured."}, "notes": ["BoltzTraP2 interpolated the bands from 2993 irreducible k-points. The sums over the Fermi surface are at 300 K, without spin–orbit coupling. The plasma frequency is Drude's, unscreened. All electrons are taken to have one mean free path λ, which isn't calculated. Correlations that make electrons heavier are left out."], "caution": "The crystal's structure or ground state is in some doubt; see the notes after the results.", "values": {"plasma_frequency_eV": 3.87, "rms_fermi_velocity_1e5_m_per_s": 6.25, "resistivity_times_mean_free_path_1e-16_ohm_m2": 21.4, "lowest_plasma_frequency_eV": 3.75, "highest_plasma_frequency_eV": 3.97, "resistivity_times_mean_free_path_along_best_axis_1e-16_ohm_m2": 21.2, "resistivity_times_mean_free_path_along_worst_axis_1e-16_ohm_m2": 21.9}, "structure": {"cell": {"a": 10.876, "b": 4.252, "c": 6.801, "beta": 102.44}, "sites": [["La", "4i", 0.3769, 0, 0.6854], ["Ga", "2a", 0, 0, 0], ["Ga", "4i", 0.3098, 0, 0.1466], ["Si", "4i", 0.0861, 0, 0.6386]], "relaxed_in": "r²SCAN", "starting_structure": "a calculated one from the Alexandria database"}, "ground_state": {"method": "r²SCAN", "program": "dft", "energy_above_hull_meV_per_atom": 174, "magnetic_order": "none"}, "notes_on_the_results": {"notes": ["The plasma frequency is 3.97 eV at 12° from [101], 3.88 along b and 3.75 at 14° from [10−1], with a root mean square of 3.87. On their own k-mesh, these sums have 0.32 states per eV and atom at the Fermi level.", "The resistivity times λ is 21.9 × 10⁻¹⁶ Ω m² at 9° from [10−1] and 21.2 across that direction, with a harmonic mean of 21.4.", "The remaining notes are on the crystal's structure and ground state.", "Started from a learned potential's guess instead, DFT relaxes the crystal into another form, with space group C2/m and 22.27 Å³ per atom, which is 64 meV per atom lower, and which the energy above the hull doesn't count."]}, "run_times": {"this_property": ["r²SCAN single point with band energies, 7 runs (7 atoms, 300 k-points): from 6 s (bands at 164 k-points) to 50 s (bands at 2,993 k-points) on 16 vCPUs, summing to 2.1 min.", "BoltzTraP2, band interpolation and Boltzmann transport, 4 runs (7 atoms, 4 bands): from 6 s (164 irreducible k-points) to 61 s (2,993 irreducible k-points) on 4 vCPUs (AMD EPYC), summing to 85 s.", "Together these used 40 vCPU-minutes."]}}